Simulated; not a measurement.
{"formula": "TiPtCu2", "space_group": "P2_1/m", "property": "Bader charges", "method": {"name": "r²SCAN, with Bader's analysis of the density", "program": "our DFT code", "known_error": "In our tests on over 100 crystals, our DFT code's and VASP's mean charges of an element differed by 0.01 e in the median, and by about 0.3 e at most, in perchlorates, where our DFT code's match a calculation with all the electrons."}, "notes": ["A Bader charge is not an oxidation state: in a salt it's usually smaller, and in an alloy it also counts how the atoms share the space.", "Our own script averages the atoms' charges, and gives any maximum of the density on a bond between two like atoms of a non-metal or metalloid to those atoms.", "Electrons between the atoms, as in an electride, count as an atom's unless the density has a maximum there.", "The values leave out spin–orbit coupling."], "structure": {"cell": {"a": 4.637, "b": 4.462, "c": 5.259, "beta": 90.56}, "sites": [["Ti", "2e", 0.1546, 0.25, 0.2283], ["Pt", "2e", 0.6773, 0.25, 0.9936], ["Cu", "2e", 0.172, 0.25, 0.7197], ["Cu", "2e", 0.6647, 0.25, 0.4972]], "relaxed_in": "r²SCAN", "starting_structure": "a calculated one from the Alexandria database"}, "values": {"mean_charges_e": {"Ti": 1.54, "Pt": -1.14, "Cu": -0.2}, "mean_basin_volumes_Å3": {"Ti": 9.3, "Pt": 19.3, "Cu": 12.9}}, "ground_state": {"method": "r²SCAN", "program": "our DFT code", "energy_above_hull_meV_per_atom": 40, "magnetic_order": "none"}, "run_times": {"this_property": ["Our DFT code, r²SCAN single point with Bader charges (8 atoms, 784 k-points): 18 s on 16 vCPUs (AMD EPYC)."]}}